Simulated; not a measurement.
{"step": "Ti(NH3)Br* → Ti(NH3)* + Br*", "face": "TiN(100)", "about": "Part of a network of reactions for the thermal atomic layer deposition of TiN on itself. The slab was cut from the crystal at rev-vdW-DF2's lattice (a = 4.230 Å), and is 6.4 Å thick, with its lowest 50% of atoms held and N and Ti outermost. In rev-vdW-DF2 it had the lowest surface energy of 6 endings with the film's own formula, of 6 low-index faces that aren't polar, each in its smallest cell. In rev-vdW-DF2's tests of this slab with Cl, CO and an adatom, a finer k-mesh than the energies' moved an energy of adsorption by up to 0.03 eV (1.4%), a wider cell (where the site was the same) by 0.010 eV (0.5%), and more held layers by 0.12 eV (6.2%), where the percentages are of those energies' mean size. Its low work function can bring the program's warning of density in the vacuum, but 7.5 Å more vacuum moved the energies of NH₃, NH₂ and Br by under 0.001 eV (0.1% of their binding). Vibrations are taken on a rigid slab, so by the reduced mass the stretch of a bond to one of its N, other than H's, can be a quarter or more too low.", "method": "Plane-wave PAW DFT in our DFT code. rev-vdW-DF2 made the structures and vibrations, from starts that learned potentials proposed, and r²SCAN+rVV10, optB88-vdW and RPBE are single points on those structures. optB88-vdW is close kin to rev-vdW-DF2, so their agreement shows little, and RPBE has no dispersion, so it binds large fragments too weakly. A star marks what is adsorbed. Each fragment is alone in its cell on a clean face, where a film that grows is crowded and rough. Energies are electronic, with no zero-point energy unless they say so. The slab is Ti48N48, with its lowest 48 atoms held, in a cell of 1.07 nm² by 25 Å, with a dipole correction. Its k-mesh is 2×2 shifted for structures and 3×3 for energies, which are extrapolated from a Gaussian smearing of 0.2 eV. Each energy had a search for lower electronic states. rev-vdW-DF2's also tested for a magnet, and the other methods have spin only where it found one. Wavenumbers are with the slab held still, so by the reduced mass the stretch of a bond to one of its atoms is too low, by up to about half where that atom is much the lighter. Reactants and products are each at their lowest found, and apart, from runs that aren't among those timed here. Atoms count as bonded within 1.22 times the sum of their covalent radii plus 0.1 Å, and hollows of different stacking aren't told apart.", "search": "The learned potential PET-MAD began 18 scans and 40 guesses with the bonds half made, and refined the lowest, which it also tried at 24 other places. Another learned potential climbed from 32 copies of the lowest tops. DFT tried 4 of the lowest paths, and a lower one may exist. Moves between sites and conformers are taken to be faster than the step. One calculator jumped between all these structures, which is the likely cause of any warning on its trajectory's energy.", "known_errors": ["Against 15 barriers of small molecules on Ru, Rh, Ir and NiAl, derived from measurements (three are those of functionals that match molecular beams, one of them RPBE), the mean absolute error was 0.41 eV (46% of the mean size) in rev-vdW-DF2, 0.50 (55%) in r²SCAN+rVV10, 0.35 (39%) in optB88-vdW and 0.16 (18%) in RPBE. On average rev-vdW-DF2 put the 7 from the gas 0.56 eV (77%) too low, the 5 splittings on the surface 0.29 eV (31%) too low and the 3 recombinations 0.28 eV (22%) too high. In rev-vdW-DF2, 29 differences between them of over 0.2 eV (0.87 on average) were 58% off, and 86% had the right sign. So rev-vdW-DF2 missed our pass mark (0.2 eV and 25%, with differences under 50% off and 85% right in sign). RPBE met it. Trends between faces are barely tested. No measured case had a halogen, a precursor or a large ligand, or was on Mo or a silicide.", "In all 26 whole reactions that were checked against tabulated enthalpies (of metal halides, carbonyls and RuO₄), all four methods put the way from the gaseous precursor to the film too far uphill, by a mean 1.6 to 1.9 eV a molecule (47% to 57% of the mean size). Their spread doesn't show this error, and how it's shared among the steps is unknown.", "A random 162 steps were searched again on PET-MAD alone, about three times as hard and from another seed. In rev-vdW-DF2 its top was over 0.1 eV lower (about 14% of a typical barrier) in 24, and that much higher in 11. Only 10 of the lower ones were converged saddles that lead to the products, and those were at most 0.5 eV lower.", "As a test of the program alone, VASP made r²SCAN+rVV10 single points on the same structures for 1099 steps of smaller fragments without spin. Its barriers differed from our DFT code's by a mean 0.004 eV (0.6% of their mean size), and by at most 0.03."], "outcome": "The top is a saddle that was converged on DFT's forces, with a negative curvature along its mode. DFT relaxations from its two sides gave the structures before and after it. Those could stop at 0.05 eV/Å, so either may be a shelf and no true minimum.", "top_above_the_reactants_eV": {"rev-vdW-DF2": 0.79, "r²SCAN+rVV10": 0.95, "optB88-vdW": 0.79, "RPBE": 0.81, "range": "0.16 eV, 19% of their mean size (0.16 eV without RPBE)"}, "reaction_energy_eV": {"rev-vdW-DF2": 1.1, "r²SCAN+rVV10": 1.28, "optB88-vdW": 1.1, "RPBE": 1.06, "range": "0.22 eV, 19% of their mean size (0.18 eV without RPBE)", "signs": "agree"}, "rates": {"about": "By transition-state theory, at kT/h over the highest in free energy of the top and the two sides, with no tunnelling, diffusion or count of equivalent paths. Where two fragments meet, a constant is per site, and is to be multiplied by both coverages. The adsorbate's atoms vibrate harmonically on a rigid slab, with imaginary modes and those under 50 cm⁻¹ raised to that, which understates the entropy of what is loosely bound.", "°C": [200, 300, 400], "forward": {"rev-vdW-DF2_zero_point_change_to_the_top_eV": 0.0, "rev-vdW-DF2_prefactor_over_the_top_at_300_°C_per_s": "7.4e+11", "log10_rate_constant_per_s": {"rev-vdW-DF2": [1.8, 3.9, 5.4], "r²SCAN+rVV10": [-0.2, 2.3, 4.0], "optB88-vdW": [1.7, 3.8, 5.4], "RPBE": [2.1, 4.2, 5.7], "range": [2.3, 1.9, 1.7], "range_without_RPBE": [2.0, 1.6, 1.4]}}, "backward": "In every method its free energy only falls, so it's at the theory's ceiling of kT/h, about 1e13 per s."}, "in_rev-vdW-DF2": {"apart": {"Ti(NH3)Br*": "Ti to 1 N and 4 Ti; Br to 1 Ti", "Ti(NH3)*": "Ti to 2 N and 2 Ti", "Br*": "Br to 1 Ti"}, "along_the_path": {"before": {"eV_against_the_top_on_the_structures_mesh": -0.79, "parting_Ti1–Br2_Å": 2.47, "bonded": "Ti to 1 N and 4 Ti; Br to 1 Ti"}, "top": {"eV_against_the_top_on_the_structures_mesh": 0.0, "parting_Ti1–Br2_Å": 4.49, "bonded": "Ti to 2 N and 2 Ti; Br to 1 Ti"}, "after": {"eV_against_the_top_on_the_structures_mesh": -0.05, "parting_Ti1–Br2_Å": 5.0, "bonded": "Ti to 2 N and 2 Ti; Br to 1 Ti"}}, "at_the_top": {"bonds_to_the_slab_Å": {"Ti1–N(s)": [2.0, 2.06], "Ti1–Ti(s)": [2.44, 2.5], "Br2–Ti(s)": [2.9]}, "own_bonds_Å": {"Ti1–N3": 2.23, "N3–H4": 1.05, "N3–H5": 1.03, "N3–H6": 1.02}, "bader_charge_e": 0.32, "bader_charges_e": {"Ti1": 1.05, "Br2": -0.72, "N3": -1.15, "H4": 0.42, "H5": 0.36, "H6": 0.37}, "work_function_eV": {"clean": 3.17, "with_it": 3.07}, "d_band_centre_of_the_bonded_atoms_when_clean_eV": 0.79, "largest_move_of_a_slab_atom_Å": 0.22, "wavenumbers_cm-1": "21i 39 60 101 135 164 198 227 260 390 498 568 1226 1581 1595 3057 3350 3432", "structure_Å": "Ti1 0.00 0.00 1.61; Br2 -4.33 -0.66 2.60; N3 -1.01 -0.39 3.57; H4 -2.02 -0.45 3.33; H5 -0.75 -1.27 4.03; H6 -0.93 0.34 4.29; Ti(s) -1.33 0.98 -0.18; Ti(s) 1.52 -0.95 -0.14; N(s) -0.70 -1.16 0.15; N(s) 0.86 1.17 0.15; Ti(s) -5.28 -0.01 -0.06"}}, "notes": ["In rev-vdW-DF2, r²SCAN+rVV10, optB88-vdW, RPBE the top lies below the reactants or the products, so the barrier is only the rise to the higher of those."], "notes_on_the_results": {"doubts": ["The minimum just after the top lies 0.36 eV below the products apart, so the way back from there is that much higher."]}, "run_times": ["a search for a fragment's poses with the learned potential PET-MAD (102 atoms): 408 s on 16 vCPUs (AMD EPYC).", "a search for a step's saddles with the learned potential PET-MAD (102 atoms): 1,723 s on 16 vCPUs (AMD EPYC).", "rev-vdW-DF2 search for a saddle and its ends in our DFT code, with the learned potential PET-MAD choosing the steps, 2 runs (102 atoms): 680 to 2,636 s each on 16 vCPUs (AMD EPYC, Intel Xeon).", "rev-vdW-DF2 relaxation of a slab in our DFT code (96 atoms): 72 s on 16 vCPUs (Intel Xeon).", "rev-vdW-DF2 single point on a slab in our DFT code, with a search for lower electronic states, 3 runs (96 to 102 atoms): 53 to 1,471 s each on 16 vCPUs (AMD EPYC, Intel Xeon).", "r²SCAN+rVV10 single point on a slab in our DFT code, with a search for lower electronic states, 2 runs (96 to 102 atoms): 141 to 258 s each on 16 vCPUs (AMD EPYC).", "optB88-vdW single point on a slab in our DFT code, with a search for lower electronic states, 2 runs (96 to 102 atoms): 53 to 119 s each on 16 vCPUs (AMD EPYC, Intel Xeon).", "RPBE single point on a slab in our DFT code, with a search for lower electronic states, 2 runs (96 to 102 atoms): 104 to 125 s each on 16 vCPUs (Intel Xeon).", "searches for saddles and their ends with a learned potential, and not DFT (102 atoms): 31 s on one shared H100.", "rev-vdW-DF2 force constants of an adsorbate by finite differences in our DFT code (102 atoms): 435 s on 16 vCPUs (AMD EPYC)."]}